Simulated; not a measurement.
{"formula": "Li2Ba6Pb3(P4O13)2(P2O7)2", "space_group": "P-1", "property": "relaxed structure and formation energy", "method": {"name": "r²SCAN", "program": "our DFT code", "known_error": "On oxides and halides in our tests, it missed measured formation enthalpies by 0.07 eV per atom and volumes by 1% on average. Its competing phases and elements may have used any of our builds. Put on one zero, their energies agreed within 0.13 meV per atom in nine of ten, but about one magnetic run in fifty ended in another state."}, "notes": ["A learned potential took the relaxation's first steps, and DFT finished it. No distortion of lower symmetry was looked for, except any that an order of spins or orbitals brings, so the crystal may be unstable against one.", "The values with spin–orbit coupling rest on a further run, with no atom moved. All the others leave it out. In our tests on six compounds, our DFT code and VASP differed by 0.01 eV per atom on average in the coupling's effect on the formation energy.", "The hull is built from a list of measured and predicted phases of these elements, in the same method. Most of those were relaxed by a learned potential and then loosely by DFT, which in a few left the potential's cell as it was.", "Without spin–orbit coupling, which lowers free atoms of Tl, Pb, Bi and Po, the cohesive energy is too high.", "A label such as Ba1 counts that element's sites, in the structure's order.", "Our list of phases has no other structure of this formula, so none was compared.", "The gap in r²SCAN is typically 20 to 30% too narrow, by our tests.", "With spin–orbit coupling a gap in r²SCAN is usually too narrow, so it needn't be nearer the real one than the gap without."], "caution": "Some of these results are doubtful; see the notes after them.", "structure": {"cell": {"a": 7.576, "b": 7.861, "c": 15.743, "alpha": 80.48, "beta": 84.79, "gamma": 78.63}, "sites": [["Li", "2i", 0.0068, 0.4903, 0.3088], ["Ba", "2i", 0.1616, 0.0047, 0.243], ["Ba", "2i", 0.2394, 0.6483, 0.4923], ["Ba", "2i", 0.4072, 0.6651, 0.7487], ["Pb", "1a", 0, 0, 0], ["Pb", "2i", 0.3869, 0.3036, 0.0045], ["P", "2i", 0.0314, 0.5931, 0.8779], ["P", "2i", 0.1829, 0.0497, 0.5923], ["P", "2i", 0.2152, 0.6342, 0.1436], ["P", "2i", 0.2726, 0.2566, 0.4233], ["P", "2i", 0.3318, 0.0323, 0.8437], ["P", "2i", 0.3832, 0.2595, 0.678], ["O", "2i", 0.0088, 0.1673, 0.6117], ["O", "2i", 0.0409, 0.645, 0.7805], ["O", "2i", 0.0482, 0.5862, 0.0997], ["O", "2i", 0.0945, 0.3855, 0.427], ["O", "2i", 0.1004, 0.2662, 0.0788], ["O", "2i", 0.1786, 0.9577, 0.818], ["O", "2i", 0.174, 0.6192, 0.2396], ["O", "2i", 0.1894, 0.8573, 0.6189], ["O", "2i", 0.2179, 0.5476, 0.9133], ["O", "2i", 0.2233, 0.8219, 0.1016], ["O", "2i", 0.2459, 0.0787, 0.493], ["O", "2i", 0.2588, 0.4284, 0.6488], ["O", "2i", 0.295, 0.0877, 0.9327], ["O", "2i", 0.3159, 0.1886, 0.3385], ["O", "2i", 0.3406, 0.0973, 0.64], ["O", "2i", 0.3379, 0.2179, 0.7794], ["O", "2i", 0.3835, 0.5058, 0.1175], ["O", "2i", 0.4195, 0.7453, 0.3387], ["O", "2i", 0.4248, 0.3281, 0.4533], ["O", "2i", 0.4864, 0.086, 0.168]], "relaxed_in": "r²SCAN", "before_relaxation": {"source": "a measured one from the Crystallography Open Database", "space_group": "P-1", "cell": {"a": 7.529, "b": 7.825, "c": 15.727, "alpha": 80.36, "beta": 84.68, "gamma": 78.45}, "sites": [["Li", "2i", 0.005, 0.494, 0.3092], ["Ba", "2i", 0.1636, 0.0069, 0.2451], ["Ba", "2i", 0.2362, 0.6456, 0.4935], ["Ba", "2i", 0.4105, 0.6664, 0.7486], ["Pb", "1a", 0, 0, 0], ["Pb", "2i", 0.3915, 0.3014, 0.0039], ["P", "2i", 0.0304, 0.5916, 0.8773], ["P", "2i", 0.1824, 0.0487, 0.5916], ["P", "2i", 0.2195, 0.6339, 0.145], ["P", "2i", 0.273, 0.2585, 0.4245], ["P", "2i", 0.3326, 0.0326, 0.8416], ["P", "2i", 0.3855, 0.2578, 0.676], ["O", "2i", 0.0067, 0.1676, 0.6104], ["O", "2i", 0.0409, 0.6439, 0.7804], ["O", "2i", 0.0512, 0.5884, 0.1011], ["O", "2i", 0.0945, 0.3865, 0.4285], ["O", "2i", 0.103, 0.2676, 0.0797], ["O", "2i", 0.1721, 0.9641, 0.8187], ["O", "2i", 0.1786, 0.6206, 0.2401], ["O", "2i", 0.188, 0.8559, 0.6182], ["O", "2i", 0.2158, 0.547, 0.9135], ["O", "2i", 0.2316, 0.8197, 0.1029], ["O", "2i", 0.2456, 0.0786, 0.4926], ["O", "2i", 0.259, 0.4269, 0.6468], ["O", "2i", 0.3055, 0.0858, 0.9309], ["O", "2i", 0.3158, 0.1938, 0.339], ["O", "2i", 0.3392, 0.0948, 0.6397], ["O", "2i", 0.3435, 0.2171, 0.7781], ["O", "2i", 0.3861, 0.5035, 0.1186], ["O", "2i", 0.4166, 0.7478, 0.342], ["O", "2i", 0.425, 0.3302, 0.455], ["O", "2i", 0.4891, 0.0912, 0.1714]]}}, "values": {"formation_energy_eV_per_atom": -2.664, "energy_above_hull_meV_per_atom": 0, "cohesive_energy_eV_per_atom": 5.49, "band_gap_eV": 4.64, "gap_is_direct": false, "least_direct_gap_eV": 4.67, "density_g_per_cm3": 4.53, "volume_Å3_per_atom": 14.36, "magnetic_order": "none", "formation_energy_with_spin_orbit_eV_per_atom": -2.647, "band_gap_with_spin_orbit_eV": 4.15, "least_direct_gap_with_spin_orbit_eV": 4.19, "dimensions_of_bonding": 3, "is_polar": false, "nearest_neighbours_Å": {"P–O": 1.49, "Li–O": 1.93, "Pb–O": 2.42, "Ba–O": 2.65}, "neighbours": {"Li": "4 O at 1.93 to 2.07 Å [LiO₄, with angles of 96 to 131°]", "Ba1": "9 O at 2.72 to 3.03 Å [1 more O at 3.40 Å]", "Ba2": "9 O (8 at 2.65 to 2.89 and 1 at 3.39 Å) [1 more O at 3.88 Å]", "Ba3": "13 O at 2.74 to 3.67 Å [3 more O at 4.38 to 4.50 Å]", "Pb1": "6 O (2 at 2.49, 2 at 2.56 and 2 at 2.86 Å) [2 more O at 3.10 Å]", "Pb2": "6 O (4 at 2.42 to 2.57 and 2 at 2.90 to 2.92 Å) [1 more O at 3.31 Å]", "P1, P2, P3, P4, P5 and P6": "4 O at 1.49 to 1.66 Å", "O1, O6, O8, O14 and O18": "1 P at 1.49 to 1.51 Å and 2 Ba at 2.65 to 2.90 Å", "O2, O4 and O12": "1 P at 1.50 to 1.52 Å, 1 Li at 1.99 to 2.07 Å and 2 Ba at 2.76 to 3.05 Å", "O3, O15 and O16": "2 P at 1.59 to 1.64 Å (127 to 139° apart)", "O5 and O17": "1 P at 1.53 to 1.54 Å, 2 Pb (1 at 2.42 to 2.57 and 1 at 2.86 to 2.90 Å) and 1 Ba at 2.75 to 3.03 Å", "O7": "1 P at 1.51 Å, 1 Li at 1.93 Å and 2 Ba at 3.02 and 3.50 Å", "O9 and O10": "1 P at 1.52 Å, 1 Pb at 2.42 to 2.49 Å (P–O–Pb 123 to 136°) and 1 Ba at 2.80 to 2.95 Å", "O11": "2 P at 1.59 and 1.66 Å (133° apart) and 1 Ba at 3.39 Å", "O13": "1 P at 1.52 Å and 2 Pb at 2.43 and 2.56 Å", "O19": "1 P at 1.52 Å and 3 Ba (1 at 2.76, 1 at 2.81 and 1 at 3.31 Å)", "O20": "1 P at 1.52 Å, 2 Ba at 2.77 and 2.80 Å and 1 Pb at 2.92 Å"}, "shortest_distances_of_other_pairs_Å": {"Ba–P": 3.39, "Li–Ba": 3.62, "Pb–Pb": 3.79}, "lowest_mixture_of_other_formulas": [{"formula": "Li2Ba7Pb2(P4O13)2(P2O7)2", "space_group": "P-1", "share_of_atoms": 0.825, "formation_energy_eV_per_atom": -2.74}, {"formula": "Pb2P2O7", "space_group": "P-1", "share_of_atoms": 0.118, "formation_energy_eV_per_atom": -2.141, "structure_is_from": "the Materials Project"}, {"formula": "Li3Ba2P7O21", "space_group": "P2_1/c", "share_of_atoms": 0.052, "formation_energy_eV_per_atom": -2.611, "structure_is_from": "the Materials Project"}, {"formula": "Li2BaP2O7", "space_group": "C2/c", "share_of_atoms": 0.005, "formation_energy_eV_per_atom": -2.766, "structure_is_from": "the Materials Project"}], "energy_above_that_mixture_meV_per_atom": -1}, "measured": ["Measured at an unlisted temperature: a = 7.529 Å, b = 7.825 Å, c = 15.727 Å, α = 80.36°, β = 84.68° and γ = 78.45° (Zhang et al., Dalton Transactions, 2017; COD 7042450). The relaxed volume is 1.3% larger. In the measured cell, the relaxed fractional coordinates put every atom within 0.09 Å of its measured place.", "Measured: volume 14.18 Å³/atom (293 K, diffraction)."], "notes_on_the_results": {"notes": ["Through its 4 O, Li shares edges with 2 Ba, and corners with 4 Ba and 4 P. Through its 9 O, Ba1 shares edges with 4 Ba, 2 Pb and 2 P, and corners with 2 Li and 5 P. Through its 9 O, Ba2 shares a face with 1 Ba, edges with 1 Li, 4 Ba and 2 P, and corners with 1 Li and 6 P. Through its 13 O, Ba3 shares faces with 1 Ba and 1 P, edges with 1 Li, 4 Ba, 2 Pb and 5 P, and corners with 1 Li and 2 P. Through its 6 O, Pb1 shares edges with 2 Ba and 2 Pb, and corners with 6 P. Through its 6 O, Pb2 shares edges with 3 Ba and 2 Pb, and corners with 6 P. Through its 4 O, each P shares a face with 0 to 1 Ba, edges with 0 to 2 Ba, and corners with 0 to 1 Li, 0 to 4 Ba, 0 to 3 Pb and 1 to 2 P (P–O–P 127 to 139°).", "The formation energy is relative to bcc Li, bcc Ba, fcc Pb, black P (measured enthalpies usually start from red P or else from white P, which lies higher) and O₂ molecules.", "The relaxed crystal is itself among the listed phases, and the Materials Project or the COD lists a sample in its space group.", "No moments survive from a start with parallel spins.", "The band gap is indirect, from the zone-boundary point k = (0.5, 0, 0.5) to the zone-boundary point k = (0, 0, 0.5). The least direct gap lies at the zone-boundary point k = (0, 0, 0.5). Here k is in the reciprocal axes of the conventional cell.", "Its band edges weren't searched for again with spin–orbit coupling, so its gap with that may be too wide."]}, "run_times": {"relaxation_and_ground_state": ["The learned potential PET-MAD, first guess at the structure, which DFT may not use (63 atoms): 30 s on 4 vCPUs (AMD EPYC).", "Our DFT code, r²SCAN single point, 3 runs (63 atoms): from 11 s (9 k-points) to 39 s (50 k-points) on 16 vCPUs, summing to 79 s.", "Our DFT code, r²SCAN relaxation (63 atoms, 12 k-points, 10 steps): 38 s on 16 vCPUs (AMD EPYC).", "Our DFT code, r²SCAN single point with band energies, 2 runs (63 atoms, 12 k-points): 32 s (bands at 30 k-points) and 50 s (bands at 59 k-points) on 16 vCPUs (AMD EPYC).", "Our DFT code, r²SCAN+SOC single point with band energies (63 atoms, 9 k-points, bands at 10 k-points): 67 s on 16 vCPUs (AMD EPYC).", "Together these used 73 vCPU-minutes."]}}